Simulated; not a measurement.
{"formula": "Ag2CrV2S6", "space_group": "C2/m", "property": "altermagnetism and spin splitting", "method": {"name": "r²SCAN", "program": "dft", "known_error": "Its classing of a given order agreed with a second analysis for all 137 antiferromagnets in our tests, so it is as sure as the calculated order and structure."}, "notes": ["The remaining notes are on the crystal's structure and ground state.", "r²SCAN can choose the wrong magnetic order, or give one to a crystal that really has none."], "caution": "The crystal's structure or ground state is in some doubt; see the notes after the results.", "values": {"is_altermagnet": false, "largest_spin_moment_within_a_sphere_μB": 2.52}, "structure": {"cell": {"a": 5.839, "b": 10.261, "c": 7.54, "beta": 104.27}, "sites": [["Ag", "4g", 0, 0.1646, 0], ["Cr", "2c", 0, 0, 0.5], ["V", "4h", 0, 0.3583, 0.5], ["S", "4i", 0.3922, 0, 0.703], ["S", "8j", 0.1058, 0.1708, 0.3228]], "relaxed_in": "r²SCAN", "starting_structure": "a calculated one from the Alexandria database"}, "ground_state": {"method": "r²SCAN", "program": "dft", "energy_above_hull_meV_per_atom": 34, "magnetic_order": "antiferromagnetic"}, "notes_on_the_results": {"notes": ["In the calculated order, spins are parallel out to 2.91 Å, and opposed in all of the Cr–V pairs at 3.26 Å and in all of the V–V pairs at 3.67 Å. The real crystal's pattern can be another.", "It isn't an altermagnet, since a translation takes one spin's atoms to the other's, which makes the two spins' bands the same at every k-point. None of the orders that were searched is one.", "The remaining notes are on the crystal's structure and ground state.", "Calculated moments can open a gap as narrow as this crystal's in one that is really a metal, as r²SCAN's do in TaSe₂, though a real gap may also be wider."]}}